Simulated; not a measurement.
{"formula": "Y6InP2Se3", "space_group": "C2/m", "property": "electric field gradients and quadrupole couplings", "method": {"name": "r²SCAN", "program": "dft", "known_error": "In our tests on 74 crystals, 83 quadrupole couplings of various elements lay typically 10% from the measured ones, and within 25% four times in five, though small ones can be far off."}, "notes": ["The gradients are for atoms at rest. Vzz is the tensor's principal value of largest size. A coupling is the size of eQVzz/h, for the isotope's tabulated quadrupole moment Q (Stone, IAEA, INDC(NDS)-0833, 2021). A site's number counts its element's sites in the structure's order.", "Spin–orbit coupling is left out, which can move the gradients at and beside In. In our tests it moved some heavy elements' by next to nothing, and Bi's in Bi₂Se₃ by over half."], "caution": "Some of these results are doubtful; see the notes after them.", "structure": {"cell": {"a": 18.016, "b": 4.043, "c": 8.366, "beta": 103.64}, "sites": [["Y", "4i", 0.1691, 0, 0.1007], ["Y", "4i", 0.1726, 0, 0.5717], ["Y", "4i", 0.495, 0, 0.739], ["In", "2a", 0, 0, 0], ["P", "4i", 0.3315, 0, 0.6624], ["Se", "2c", 0, 0, 0.5], ["Se", "4i", 0.3329, 0, 0.1695]], "relaxed_in": "r²SCAN", "starting_structure": "a calculated one from the Alexandria database"}, "values": {"sites": {"Y1": {"Vzz_1e21_V_per_m2": -3.69, "asymmetry": 0.15}, "Y2": {"Vzz_1e21_V_per_m2": 0.7, "asymmetry": 0.31}, "Y3": {"Vzz_1e21_V_per_m2": 3.5, "asymmetry": 0.09}, "In": {"Vzz_1e21_V_per_m2": 13.8, "asymmetry": 0.29, "Vzz_axis": "along b", "isotope": "115In", "quadrupole_coupling_size_MHz": 258, "highest_NQR_line_MHz": 42.7}, "P": {"Vzz_1e21_V_per_m2": 0.71, "asymmetry": 0.05}, "Se1": {"Vzz_1e21_V_per_m2": -4.28, "asymmetry": 0.63}, "Se2": {"Vzz_1e21_V_per_m2": 2.09, "asymmetry": 0.62}}}, "ground_state": {"method": "r²SCAN", "program": "dft", "energy_above_hull_meV_per_atom": 57, "magnetic_order": "none"}, "notes_on_the_results": {"notes": ["By Löwdin's projections, In's p orbital along the axis of Vzz holds 0.77 electrons, and the two across it 0.95 each on average. These counts move charge from anions to cations, so they compare only between sites with like neighbours, and to about 0.03 electron. In our tests an imbalance of under 0.2 electron followed the gradient poorly.", "At Y1, Y2, Y3, P, Se1 and Se2, a coarser mesh of k-points may change the gradient by up to a quarter, or by 0.04 × 10²¹ V/m² where it is small."]}, "run_times": {"this_property": ["r²SCAN single point with electric field gradients, 2 runs (12 atoms): 14 s (288 k-points) and 26 s (756 k-points) on 16 vCPUs (Intel Xeon).", "r²SCAN single point (12 atoms, 288 k-points): 15 s on 16 vCPUs (AMD EPYC).", "Together these used 15 vCPU-minutes."]}}